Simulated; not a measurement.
{"formula": "CuReCl6", "space_group": "C2/m", "property": "orbital make-up of the electronic states", "method": {"name": "r²SCAN+rVV10, with Löwdin's projections of the states", "program": "our DFT code", "known_error": "In our tests on 61 crystals, our DFT code and VASP agreed within 0.05 eV on a centre and 1 point on a share nine times in ten, but another choice of orbitals often changes a share by 10 to 60% of itself, and typically moves a centre by 0.1 eV, or by 0.3 for an early metal's d and 0.7 for a metal's p."}, "notes": ["Our DFT code projects the states on free atoms' orbitals, made orthogonal by Löwdin's method, and our own script averages over energy, so counts and shares are approximate.", "A shell's centre is the mean energy of the middle 80% of its filled states, over all its element's atoms, and its marks are the means around their 10% and 90% points. Its count includes its share of the bonds, so a formally empty shell has one too.", "Energies are from the Fermi level, and states are counted down to −12 eV, or −17 for Cl 3p. A shell may have gaps between its marks, so its centre is a mean and needn't be a level. Weight in a distant band can pull a mark far out, and the centre too.", "Densities of states are of both spins, and are converged to about 5%, except beside narrow peaks and in dips. Those at the Fermi level are averaged over about 0.1 eV, so beside a steep edge they take in its tail.", "The rest of the states lies in shells that aren't named, such as most elements' outer s, or in no orbital, as between the atoms. Most metals' empty p shells aren't projected on, so their neighbours' counts and shares take in part of that weight.", "These states are calculated without spin–orbit coupling, which would split Re 5d.", "The remaining notes are on the crystal's structure and ground state.", "r²SCAN binds monovalent Cu in halides too weakly against divalent Cu and the metal, by 0.3 to 0.5 eV for each Cu atom in our tests against measurement. So it makes the real CuCl, CuBr and CuI unstable, and halides with less Cu too stable.", "Without a U, r²SCAN+rVV10 can turn an insulating oxide or halide with moments into a metal.", "The magnetic orders were compared without spin–orbit coupling, which is strong on Re, and can change which is lowest.", "r²SCAN+rVV10 can give a metal moments that are too large, or that the real one lacks, and can choose the wrong order."], "caution": "The crystal's structure or ground state is in some doubt; see the notes after the results.", "structure": {"cell": {"a": 6.152, "b": 10.418, "c": 6.002, "beta": 83.42}, "sites": [["Cu", "2a", 0, 0, 0], ["Re", "2c", 0, 0, 0.5], ["Cl", "4i", 0.3271, 0, 0.2604], ["Cl", "8j", 0.1375, 0.1539, 0.7371]], "relaxed_in": "r²SCAN+rVV10", "starting_structure": "a calculated one from the Alexandria database"}, "values": {"filled_shells": {"Cu 3d": {"electrons_per_atom": 9.4, "centre_eV": -2.55, "lower_mark_eV": -4.5, "upper_mark_eV": -1.0}, "Re 5d": {"electrons_per_atom": 5.0, "centre_eV": -3.53, "lower_mark_eV": -5.6, "upper_mark_eV": -0.4}, "Cl 3p": {"electrons_per_atom": 5.3, "centre_eV": -3.32, "lower_mark_eV": -5.4, "upper_mark_eV": -1.3}}, "states_at_the_fermi_level_per_eV_per_atom": 0.22, "mean_states_per_eV_per_atom_in_ranges_from_the_fermi_level": {"−1.5 to 0 eV": 0.54, "−0.3 to 0 eV": 0.32, "0 to 0.3 eV": 0.26, "0 to 1.5 eV": 0.17}, "shares_at_the_fermi_level_percent": {"Cl 3p": 46, "Cu 3d": 34, "Re 5d": 19, "the rest": 2}, "states_at_the_fermi_level_per_eV_per_atom_of_its_element": {"Cu 3d": 0.61, "Re 5d": 0.33, "Cl 3p": 0.13}}, "ground_state": {"method": "r²SCAN+rVV10", "program": "our DFT code", "energy_above_hull_meV_per_atom": 32, "magnetic_order": "ferrimagnetic", "kind_of_order_is_decided_in_this_method": false}, "notes_on_the_results": {"notes": ["Within 1.5 eV of the Fermi level the density of states, per eV and atom and averaged over about 0.1 eV, is highest (1.30) at −0.95 eV. It stays above half of that from −1.13 to −0.83 eV. Unaveraged, it is under 0.002, as in a gap or a very light band, from about +0.62 to +1.27 eV.", "The remaining notes are on the crystal's structure and ground state.", "The magnetic order is undecided, since an order that lay near or below parallel spins in rougher runs has no final run on this structure.", "The gap depends on the magnetic order: on the k-points of the final runs in r²SCAN+rVV10, an order with opposed spins at +11.1 meV per Re has a gap of about 0.3 eV, where the given order has none."]}, "run_times": {"this_property": ["Our DFT code, r²SCAN+rVV10 single point with density of states (16 atoms, 175 k-points, 864-point k-mesh for the density of states, spin-polarised): 4.9 min on 16 vCPUs (Intel Xeon)."]}}